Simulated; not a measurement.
{"film": "amorphous In–Ga oxide (In:Ga = 3:1)", "defect": "one added H", "method": "Plane-wave PAW DFT in VASP 6.6.1, with the potentials In_d, Ga_d_GW, Zn, O and H, at 450 eV, in a periodic amorphous cell of about 72 metal atoms, made self-consistent at the one k-point (¼, ¼, ¼). Each run begins with a rough one in PBEsol, which in a charged cell gives a BRMIX warning, as it starts from neutral atoms. Every run is a single point at a structure that r²SCAN relaxed in our DFT code, in a cell that a learned potential had quenched. A defect's structure is a minimum from a search about one site. It needn't be the lowest there, nor its charge the stable one. The cell has one defect for about 100 O, and a uniform background cancels any charge. Its O are matched to the perfect film's by the least movement, which also names any vacant site, and a distance from the defect is from the nearest of that site and its H. r²SCAN and LAK are meta-GGAs, and HSE06 is a screened hybrid. A shift is a core electron's binding energy, as XPS sees it, less its element's mean in the perfect cell. An initial-state shift has no hole, and is that of the depth of r²SCAN's 1s level, for the metals too. A shift with the hole comes from the cost in total energy of taking an electron from one atom's O 1s, In 3d, Ga 2p or Zn 2p shell and out of the cell, while the valence electrons relax, without spin, and the atoms and the other core electrons are held. That cost less the 1s level's depth is set against its mean over eight O, or two atoms of that metal, drawn at random from the perfect cell, and the difference is added to the initial-state shift. A defect's cell is aligned with the perfect one on the levels of the half of the atoms that lie furthest from the defect. The atoms described are any hydroxyl's O, the nearest metal to any H on metal and, where electrons are trapped, the nearby metal or pair of metals whose spheres gain most s electrons in r²SCAN. Beside an H, those must also match the metals that hold the electrons in our DFT code. If that leaves no O or no metal, the most changed one is added, which is that within 4 Å whose 1s level the defect moves most, up or down. In, Ga and Zn count as bonded to O within 2.65, 2.35 and 2.5 Å, and to H within 2.45, 2.2 and 2.25, and H to O within 1.3.", "film's_making": "The film is modelled by 8 cubic, periodic and stoichiometric cells of 180 atoms, with no surface and no hydrogen of their own. A learned potential cooled each from a melt, at 10 K/ps from 1,900 to 700 K, at no pressure. r²SCAN relaxed the cells to zero pressure, though a cube keeps a shear stress of about 1 GPa, and aged them: it put a vacancy (neutral, and +2) or a proton at each O, or a hydride beside each metal atom, relaxed, undid that and relaxed again, and kept any form that was over 0.04 eV lower with no O–O or metal–metal bond. A wider search can still find lower ones. A sputtered or ALD film isn't made so, and its structure may differ.", "known_errors": "An initial-state shift can have the wrong sign beside a defect: in our first 450 or so defects, r²SCAN's hole added 0.4 to 1.0 eV at a hydroxyl, and took 0.3 to 1.0 eV from a metal with trapped electrons, 0.2 ± 0.1 from a hydride's metal and 0.1 ± 0.2 from an O beside a vacancy. Beside a charged defect that was alone, with no free carriers, the shifts would be roughly 0.2 eV higher for each positive charge and lower for each negative one, which can be 100% of them, and that isn't added. The few drawn atoms leave the zero of the shifts with a hole unsure by about 0.04 eV, or 8% of a shift of 0.5 eV. In five defects' cells, a cutoff of 600 eV or four k-points moved r²SCAN's shifts by at most 0.01 eV, or 2% of their mean size. Between gases, such shifts were within about 5% of those of PySCF with all electrons, though each metal had only two or three gases. No larger cell was tried, and no second code has repeated a film.", "lab_check": "Against hydroxyls' measured O 1s shifts in eight crystalline hydroxides and oxyhydroxides, r²SCAN's were 14% (0.16 eV) off on average, mostly too small, which passes our bar of 25%. LAK's and HSE06's were 12% off. In amorphous InGaZnO₄, ZnGa₂O₄ and ZnAl₂O₄, seven separations of O 1s from a metal's line, less the same in that metal's own oxide, were 92% (0.23 eV) off in r²SCAN, which misses that bar, though the sources themselves scatter by 0.1 to 0.3 eV. The shifts of metal–metal bonds in GaSe and InSe had the right sign and were 33% too small, but are too few for a test. No shift at a vacancy or a hydride was checked.", "series": "XPS shifts: added H atoms in amorphous In–Ga oxide (In:Ga = 3:1)", "cell": {"name": "cell 8, site 112", "atoms_with_no_defect": "In54 Ga18 O108", "side_Å": 13.25, "film's_density_g/cm³": 6.51}, "charge": "−1", "hydrogen_is": "a hydroxyl", "atoms_within_4_Å_of_the_defect_or_described_below,_by_their_numbers_in_this_cell,_xyz_in_Å": "H 180: 0.00 0.00 0.00; O 149: 0.50 -0.72 0.48; O 117: -0.36 1.38 -0.58; Ga 68: 2.07 0.25 0.99; In 7: -0.06 0.89 -2.57; In 41: 1.65 -2.08 -0.87; O 169: -2.47 -1.33 0.35; O 93: 1.85 -0.29 -2.12; In 4: -1.64 2.23 0.92; In 48: -1.72 -1.23 2.24; O 128: 2.61 1.66 -0.15; In 52: -2.98 -0.08 -1.32; O 95: 1.69 0.97 2.62; In 53: 0.97 3.12 -0.49; O 103: 3.06 -1.23 0.57; O 112: -2.18 0.91 2.48; O 96: 0.01 -1.48 3.29; O 118: 0.47 -3.63 -0.12; O 155: -3.28 1.71 -0.27; O 158: 0.18 3.41 1.49; O 88: 1.41 2.52 -2.62; O 161: 0.81 -2.64 -2.76; In 38: -2.00 -1.55 -3.70", "about_this_form": ["Its H is bonded as at charge +1, and metals nearby trap the two further electrons. Except in Ga-rich films with no In, such forms nearly always lie over their site's form at +1 in HSE06, even with the Fermi level at the conduction edge.", "The film doesn't go back once this defect is undone, so its changes include a lasting rearrangement."], "atoms": [{"line": "O 1s of atom 149", "is": "a hydroxyl's O", "neighbours_(and_how_many_O_each_metal_has)": "Ga at 1.91 Å (4 O), In at 2.23 Å (6 O); H at 0.995 Å", "from_the_defect_Å": 1.0, "in_the_perfect_film": "Ga at 1.94 Å (4 O), In at 2.20 Å (6 O), In at 2.33 Å (6 O), In at 2.34 Å (6 O)", "moved_from_there_Å": 1.95, "initial-state_shift_in_r²SCAN_eV": -0.08, "of_which_the_change_from_the_perfect_film_eV": -0.65, "shift_with_the_hole_eV": {"r²SCAN": 0.61, "LAK": 0.71, "HSE06": 0.59}}, {"line": "In 3d of atom 52", "is": "a metal with a share of the trapped electrons", "neighbours": "O at 2.10, 2.15 and 2.24 Å; nearest metal In at 2.95 Å", "from_the_defect_Å": 3.26, "in_the_perfect_film": "O at 2.03, 2.03, 2.09 and 2.09 Å; nearest metal In at 3.09 Å", "moved_from_there_Å": 0.55, "s_electrons_gained_in_r²SCAN": 0.14, "initial-state_shift_in_r²SCAN_eV": 0.46, "of_which_the_change_from_the_perfect_film_eV": 0.2, "shift_with_the_hole_eV": {"r²SCAN": -0.15, "LAK": -0.14, "HSE06": -0.17}}, {"line": "In 3d of atom 38", "is": "a metal with a share of the trapped electrons", "neighbours": "O at 2.05, 2.22, 2.23, 2.39 and 2.42 Å; nearest metal In at 2.95 Å", "from_the_defect_Å": 4.48, "in_the_perfect_film": "O at 2.03, 2.05, 2.23, 2.28, 2.35 and 2.52 Å; nearest metal In at 3.36 Å", "moved_from_there_Å": 0.13, "s_electrons_gained_in_r²SCAN": 0.06, "initial-state_shift_in_r²SCAN_eV": 0.34, "of_which_the_change_from_the_perfect_film_eV": 0.33, "shift_with_the_hole_eV": {"r²SCAN": -0.12, "LAK": -0.14, "HSE06": -0.16}}], "other_atoms_within_4_Å": {"columns": "the atom (and its neighbours), its distance from the defect in Å, its initial-state shift in r²SCAN, and the change in that from the perfect film, in eV", "rows": ["O 117 (In3) 1.54 -0.06 0.12", "Ga 68 (4 O) 2.31 -0.13 -0.33", "In 7 (5 O, was 6 O) 2.72 0.29 0.16", "In 41 (6 O, was 5 O) 2.80 -0.31 -0.32", "O 169 (In3) 2.83 -0.35 -0.11", "O 93 (In4) 2.83 0.24 -0.14", "In 4 (6 O) 2.91 0.10 -0.18", "In 48 (5 O) 3.08 -0.12 0.15", "O 128 (In3Ga) 3.10 0.37 0.00", "O 95 (In2Ga) 3.27 -0.24 -0.09", "In 53 (6 O) 3.30 -0.04 -0.06", "O 103 (In2Ga) 3.35 -0.32 -0.74", "O 112 (In3Ga) 3.43 0.33 -0.03", "O 96 (In2Ga) 3.61 -0.35 -0.11", "O 118 (In2Ga) 3.66 -0.07 -0.34", "O 155 (In2Ga) 3.70 0.10 -0.30", "O 158 (In4) 3.73 0.08 -0.01", "O 88 (In4) 3.89 0.44 -0.03", "O 161 (In3) 3.90 -0.72 -0.18"]}, "initial-state_shifts_in_r²SCAN_of_the_cell's_107_O_other_than_a_hydroxyl's": {"mean_change_from_the_perfect_film_of_the_13_within_4_Å_eV": -0.15, "greatest_eV": {"here": 0.64, "at_the_same_sites_in_the_perfect_film": 0.66}, "number_over_+0.8_eV": {"here": 0, "at_the_same_sites_in_the_perfect_film": 0}}, "rough_addition_to_the_shifts_beside_the_defect_if_it_were_alone,_with_no_background_or_free_carriers,_as_a_point_charge_in_the_film's_calculated_static_permittivity_eV": -0.17, "mean_seconds_for_one_hole_on_16_vCPUs,_with_the_last_two_starting_from_r²SCAN's_orbitals": {"the start in PBEsol": 295, "r²SCAN": 469, "LAK": 593, "HSE06": 2355}, "run_times": ["r²SCAN ground state, with core levels and field gradients, in VASP, 2 runs (180 to 181 atoms): 496 to 685 s each on 16 vCPUs (AMD EPYC, Intel Xeon).", "single points with a core hole in r²SCAN, then LAK, then HSE06, in VASP, 3 runs (181 atoms): 2,846 to 4,257 s each on 16 vCPUs (AMD EPYC, Intel Xeon).", "LAK ground state, with core levels and field gradients, in VASP (181 atoms): 788 s on 16 vCPUs (AMD EPYC).", "HSE06 ground state, with core levels and field gradients, in VASP (181 atoms): 2,758 s on 16 vCPUs (Intel Xeon)."]}